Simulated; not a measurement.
{"formula": "SrCuSF", "space_group": "P4/nmm", "property": "point defect", "of": {"defect": "interstitial F"}, "method": {"name": "r²SCAN supercell at one k-point, searched from several starting structures in PBEsol, corrected for its size, and set against HSE06's band edges", "program": "VASP 6.6.1, with our DFT code for the band edges and the permittivity, and pydefect 0.10.1 for the correction", "known_error": "This sort of defect wasn't checked systematically, but donors' levels deeper than 0.1 eV were 0.4 eV from measured ones on average, and anion vacancies' 0.6 eV, and localised holes were up to 0.8 eV too deep; formation energies were 0.5 eV off for Schottky and Frenkel pairs, nearly all in halides, and a like calculation of neutral oxygen vacancies was 0.8 eV off."}, "notes": ["Charges from +1 to −1 were calculated, in a supercell of 64 atoms whose images lie 11.1 Å apart. There, at one mean-value k-point, away from Γ, VASP relaxed eight defect structures with PBEsol, and then, with r²SCAN, the best at each charge that the defect held. A relaxation stops, often at its first step in the second functional, once it is predicted to gain under 4 meV more in the first or 8 meV in the second, and that gain is counted. One that runs out of steps may have up to 50 meV left. The size correction (after Kumagai and Oba) uses a static permittivity of 10.9 to 13.3 by axis.", "Only its likeliest places were calculated, so a lower one may have been missed. Only the nearest neighbours are listed, so longer bonds may be left out. HSE06 often makes so wide a gap too narrow, by a few tenths of an eV or, in the widest, by over 2 eV, so levels may lie further from one edge or both than is given, and one just inside the true gap may be missed. The edges' error also passes into the formation energies of charged states, and of those with a shallow or localised carrier.", "The remaining notes are on the crystal's structure and ground state.", "r²SCAN puts Cu's and Ag's filled d levels too high, so such a compound's gap is typically 0.6 to 1.1 eV too narrow, and can close."], "caution": "Some of these results are doubtful; see the notes after them.", "values": {"host_band_gap_eV": 2.87, "stable_charges": [0, -1], "further_charges_may_be_stable": true, "transition_levels": [{"charges": "0/-1", "above_valence_band_eV": 0.57, "below_conduction_band_eV": 2.3, "kind": "hole localised at the defect"}], "formation_energy_with_fermi_level_at_valence_band_top_eV": {"0": 2.17, "-1": 2.74}, "formation_energy_with_fermi_level_in_mid_gap_eV": 1.31, "growth_for_these_energies": {"favours_the_defect": "most", "chemical_potentials_from_elements_at_0_K_eV": {"F": -4.07}, "in_equilibrium_with": ["solid SrF₂ from the Materials Project", "solid CuS from the Materials Project"]}, "opposite_growth": {"chemical_potentials_from_elements_at_0_K_eV": {"F": -4.3}, "in_equilibrium_with": ["elemental Cu", "solid SrS from the Materials Project"], "adds_to_formation_energy_eV": 0.23}, "unpaired_electrons": {"0": 1, "-1": 0}}, "structure": {"origin_choice": 2, "cell": {"a": 3.935, "c": 8.664}, "sites": [["Sr", "2c", 0.25, 0.25, 0.3308], ["Cu", "2a", 0.75, 0.25, 0], ["S", "2c", 0.25, 0.25, 0.8396], ["F", "2b", 0.75, 0.25, 0.5]], "relaxed_in": "r²SCAN", "starting_structure": "a calculated one from the Materials Project"}, "ground_state": {"method": "r²SCAN", "program": "our DFT code", "energy_above_hull_meV_per_atom": 0, "magnetic_order": "none"}, "notes_on_the_results": {"notes": ["Aligned by the mean electrostatic potential, HSE06's valence-band top lies 0.71 eV below r²SCAN's, and its conduction-band bottom 0.10 eV above r²SCAN's, whose gap is 2.06 eV with the supercell's settings. Unless it is said below, a deep level stays put while those edges move, so its depth changes by that edge's shift.", "At the level (0/−1) the hole is localised on and around one S (one with 4 Cu and 5 Sr neighbours). Its energy is taken from the orbital that it empties, in the distorted cell with that orbital filled, since r²SCAN would spread it out, and moves with the valence-band top from r²SCAN to HSE06. In our tests holes that spread this far over their neighbours came out 0.2 to 0.3 eV too deep in a cell of the usual size. It isn't known whether the defect can turn positive, since no starting structure put a second hole into the first one's distortion.", "At a charge of −1, it has 4 F at 2.46 Å, 5 Sr at 2.57 to 2.67 Å and 1 S at 2.66 Å, and one S atom has moved 0.9 Å away from it. At a charge of 0 the defect has the localised hole. 26% of its orbital is on one S, with 50% in all on four Cu nearby. The S's 4 bonds to Cu, of 2.29 Å, shorten by 0.03 Å, and its 5 bonds to Sr, of 3.22 to 3.56 Å, lengthen by between 0.01 and 0.18 Å.", "From its element at 0 K, whatever else that would form, it costs 4.07 eV less.", "The following capture's numbers are only for information, and aren't settled, since the carrier is loosely trapped, and in GaN such a one's emission came out 0.8 eV too low. At a charge of 0 the defect can capture an electron from the conduction-band bottom, which frees 2.30 eV. The atoms then move, by 2.1 amu^½ Å in mass-weighted distance, and give 0.41 eV to phonons, so the emission peaks at 1.89 eV. Of that relaxation, 0.21 eV is the correction for the cell's size, mostly for the ions' polarisation beyond it. The motion and its forces are only those within the cell. By the forces that set off that motion, the phonons' mean energy is 32 meV, and so the Huang–Rhys factor is 13. That makes the band 0.27 eV wide at half its height in the cold, and 0.36 eV at 300 K. The two states' parabolas cross 2.2 eV up, which is the classical barrier to capture without light. Any error in HSE06's gap passes into these energies.", "F₂ is taken as no richer than at 1000 K and 1 bar, and all else is at 0 K. With the Fermi level less than 0.13 eV below the conduction-band bottom its energy is below zero, so it would form until it had pushed the Fermi level back."]}, "run_times": {"this_property": ["Our DFT code, r²SCAN single point (8 atoms, 64 k-points): 7 s on 4 vCPUs (AMD EPYC).", "Our DFT code, HSE06 single point (8 atoms, 64 k-points): 14 s on 16 vCPUs (AMD EPYC).", "Our DFT code, r²SCAN single point with band energies (8 atoms, 128 k-points, bands at 4 k-points): 9 s on 4 vCPUs (AMD EPYC).", "Our DFT code, r²SCAN DFPT Γ-point phonons, permittivity and Born charges with their ground state (8 atoms, 100 k-points, further k-points of its own for the field's response): 30 s on 16 vCPUs (AMD EPYC).", "pydefect, finite-size charge corrections, 14 runs: 2 to 3 s each on 4 vCPUs, summing to 32 s.", "Its runs, timed or not, include those on the perfect crystal, and any on an element, but not those behind its hull of competing phases."]}}